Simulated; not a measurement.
{"formula": "CsCa(N3)3·H2O", "space_group": "P-1", "property": "Seebeck coefficient against doping and temperature", "of": {"carriers": "holes"}, "method": {"name": "Boltzmann equation at a constant relaxation time, on HSE06's bands with spin–orbit coupling, as our own script fitted them to its levels and r²SCAN's", "program": "The DFT code and BoltzTraP2 26.3.1", "known_error": "In our only tests with gaps over 1 eV in r²SCAN, on three oxides and TiCoSb, whose gaps reach 2.2 eV, it fell short of all 14 measured coefficients, typically by a third. Our checks add no k-points between the lines that a note describes, so a value can occasionally be off by several times what they show, above all where many bands cross near an edge, as in a supercell."}, "notes": ["Each mass is that of one parabolic band with as many holes and the same conductivity or Seebeck coefficient.", "The values without an axis are for grains of all orientations side by side. In so low a symmetry the axes are the conductivity's principal ones, which are found anew at each doping and temperature.", "While one sign of carrier conducts, the coefficient depends on how the relaxation time changes with energy, and not on its length. The second set of values has scattering in proportion to the density of states, which in doped crystals missed measurements by more, nearly always falling short, and sometimes had the wrong sign.", "Doping only moves the Fermi level in the static crystal's bands, which is crude at 10²¹ per cm³. Phonon drag and polarons are left out, and whether the crystal can be so doped or so heated isn't calculated.", "The remaining notes are on the crystal's structure and ground state.", "r²SCAN makes azides too stable beside N₂. So an azide can seem stable though the real one would release energy by giving off N₂.", "The gap in r²SCAN is typically 20 to 30% too narrow, by our tests."], "caution": "Some of these results are doubtful; see the notes after them.", "values": {"net_doping_per_cm3": [1e+18, 1e+19, 1e+20, 1e+21], "seebeck_coefficient_microvolt_per_K": {"300 K": [703, 505, 308, 116], "600 K": [786, 588, 390, 198], "900 K": [842, 644, 446, 252]}, "seebeck_coefficient_with_scattering_by_density_of_states_microvolt_per_K": {"300 K": [656, 458, 261, 76], "600 K": [740, 542, 344, 150], "900 K": [800, 601, 403, 210]}, "seebeck_coefficient_by_axis_microvolt_per_K": {"best conducting": {"300 K": [702, 504, 306, 113], "600 K": [772, 573, 375, 180], "900 K": [823, 624, 426, 232]}, "second": {"300 K": [702, 504, 306, 118], "600 K": [803, 605, 407, 218], "900 K": [859, 660, 462, 266]}, "third": {"300 K": [715, 517, 320, 137], "600 K": [830, 632, 435, 246], "900 K": [890, 692, 494, 300]}}, "conductivity_over_relaxation_time_1e18_per_ohm_m_s": {"300 K": [0.0042, 0.041, 0.4, 3.2], "600 K": [0.0022, 0.022, 0.22, 1.9], "900 K": [0.0015, 0.015, 0.15, 1.4]}, "conductivity_over_relaxation_time_by_axis_1e18_per_ohm_m_s": {"best conducting": {"300 K": [0.0085, 0.085, 0.83, 6.6], "600 K": [0.0043, 0.043, 0.42, 3.6], "900 K": [0.0027, 0.027, 0.27, 2.4]}, "second": {"300 K": [0.0028, 0.028, 0.27, 2.1], "600 K": [0.0016, 0.016, 0.16, 1.4], "900 K": [0.0012, 0.012, 0.12, 1.1]}, "third": {"300 K": [0.0012, 0.012, 0.11, 0.93], "600 K": [0.00079, 0.0079, 0.078, 0.72], "900 K": [0.00067, 0.0067, 0.067, 0.65]}}, "fermi_level_below_the_valence_band_top_eV": {"300 K": [-0.16, -0.1, -0.04, 0.04], "600 K": [-0.38, -0.26, -0.14, -0.01], "900 K": [-0.62, -0.44, -0.27, -0.08]}, "conductivity_mass_in_electron_masses": {"300 K": [6.8, 6.8, 7.0, 8.9], "600 K": [13, 13, 13, 15], "900 K": [19, 19, 19, 20]}, "seebeck_mass_in_electron_masses": {"300 K": [5.1, 5.1, 5.0, 4.3], "600 K": [4.8, 4.8, 4.8, 4.7], "900 K": [5.0, 5.0, 5.0, 4.9]}, "highest_power_factor_over_relaxation_time_1e10_W_per_m_K2_s": {"300 K": 5.4, "600 K": 7.4, "900 K": 8.8}, "doping_at_that_power_factor_per_cm3": {"300 K": 4e+20, "600 K": 1e+21, "900 K": 1e+21}, "seebeck_coefficient_at_that_power_factor_microvolt_per_K": {"300 K": 185, "600 K": 198, "900 K": 252}, "gap_of_these_bands_eV": 5.41}, "structure": {"cell": {"a": 6.835, "b": 7.569, "c": 8.793, "alpha": 71.24, "beta": 82.72, "gamma": 80.39}, "sites": [["Cs", "2i", 0.2424, 0.1806, 0.0956], ["Ca", "2i", 0.3097, 0.1871, 0.6], ["O", "2i", 0.1075, 0.4019, 0.7208], ["N", "2i", 0.0408, 0.8172, 0.4472], ["N", "2i", 0.1852, 0.8664, 0.4661], ["N", "2i", 0.2297, 0.6192, 0.893], ["N", "2i", 0.2559, 0.7743, 0.8705], ["N", "2i", 0.2799, 0.9313, 0.8504], ["N", "2i", 0.3077, 0.436, 0.3387], ["N", "2i", 0.3326, 0.9187, 0.4826], ["N", "2i", 0.3905, 0.5704, 0.2908], ["N", "2i", 0.4709, 0.7044, 0.2421], ["H", "2i", 0.026, 0.5419, 0.3113], ["H", "2i", 0.1565, 0.4909, 0.7612]], "relaxed_in": "r²SCAN", "starting_structure": "a measured one from the Crystallography Open Database"}, "ground_state": {"method": "r²SCAN", "program": "dft", "energy_above_hull_meV_per_atom": 206, "magnetic_order": "none"}, "notes_on_the_results": {"notes": ["The holes are so heavy that they may hop rather than move in bands, which the calculation assumes.", "The bands are r²SCAN's, corrected by a fit to HSE06's own levels at 37 k-points. Near the edges the fit misses a point that is left out of it by about 4 meV, on average.", "The bands have a gap of 5.41 eV, against a gap of 4.50 eV in r²SCAN with spin–orbit coupling.", "Within 0.3 eV of their top, the valence bands have maxima at the zone-boundary point k = (0.5, 0.5, 0) (one valley), at the zone-boundary point k = (0, 0.5, 0) (one valley, 0.11 eV lower), at a point near k = (0.12, −0.17, 0.19) (2 valleys, 0.16 eV lower), at a point near k = (0.48, 0.15, −0.33) (2 valleys, 0.20 eV lower) and further off at other points. Here k is in the reciprocal axes of the conventional cell. Valleys with a barrier of under 15 meV between them count as one. Where two bands cross, the interpolation can make the crossing look like a valley.", "The sums count the calculated bands' states within 1.2 eV of the band edges, with BoltzTraP2's limit on the Fermi function's argument (fd._FD_XMAX) set to 60. For the second set, our script finds the mean squared velocity at each energy in bins of 0.005 meV, on up to eight randomly shifted k-meshes.", "BoltzTraP2 interpolated the bands from 1,179 k-points that symmetry leaves distinct, and misses further points near the edges by about 1 meV. The crystal's lattice planes lie up to 8.3 Å apart, so each k-point near a band edge was put on a line of 16 across the zone, at right angles to those planes. As a check, the sums were repeated with lines of half as many, and with a Fourier series that is smoother from one line to the next, each time with other random shifts. That changes the given tables of Seebeck coefficients and conductivities by 2% or less, with a coefficient's size taken as at least 86 μV/K and at most 500.", "The highest power factor is sought among the dopings of 10¹⁷ to 10²¹ per cm³ that give the coefficient the carriers' own sign, and leave the Fermi level within 0.5 eV of the gap. At 600 and 900 K it is still rising at one of those limits."]}, "run_times": {"this_property": ["r²SCAN+SOC single point with band energies, 7 runs (28 atoms, 24 k-points): from 16 s (bands at 7 k-points) to 4.0 min (bands at 82 k-points) on 16 vCPUs (Intel Xeon), summing to 11 min.", "Gaussian-process model of a hybrid's correction to the bands, 3 runs: 2 to 3 s each on 4 vCPUs (Intel Xeon), summing to 7 s.", "HSE06+SOC single point with band energies, 3 runs (28 atoms, 12 k-points, light settings): from 75 s (bands at 9 k-points) to 2.2 min (bands at 12 k-points) on 32 vCPUs (Intel Xeon), summing to 4.8 min.", "r²SCAN+SOC single point with band energies, 11 runs (28 atoms, 24 k-points): from 58 s to 5.1 min (both of those: bands at 89 k-points) on 16 vCPUs (Intel Xeon), summing to 31 min.", "BoltzTraP2, band interpolation and Boltzmann transport, 3 runs (28 atoms, 21 bands): from 27 s (1,179 irreducible k-points) to 43 s (591 irreducible k-points) on 4 vCPUs (AMD EPYC), summing to 1.8 min.", "BoltzTraP2, band interpolation and search for valleys (28 atoms, 21 bands, 207 irreducible k-points): 4 s on 4 vCPUs (AMD EPYC).", "Together these used 14 vCPU-hours."]}}